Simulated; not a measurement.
{"formula": "MnF2", "space_group": "P4_2/mnm", "property": "relaxed structure and ground state", "method": {"name": "r²SCAN+D4", "program": "dft", "in_general": "The crystal is relaxed with density functional theory in a plane-wave PAW code, using r²SCAN+D4, with spin. That is r²SCAN, a meta-GGA functional, with the D4 correction for dispersion forces. DFT starts from a learned potential's guess (PET-MAD or PET-OMat) where that lies near the starting structure, and from the starting structure too where the guess goes far. A few collinear magnetic orders are tried wherever a moment survives, and the relaxation keeps the starting symmetry unless such an order lowers it. All this is at 0 K, for perfectly ordered crystals, without zero-point energy, spin–orbit coupling or a Hubbard U. D4 adds an attraction between pairs of atoms, whose strength goes by their elements, their numbers of neighbours and their estimated charges, and a term for triples. For many elements the pairs' strength can change abruptly with the number of neighbours, which put steps of up to 40 meV per atom in the energies of their measured crystals as we scaled the cells. Such steps turned up with Be, Na, Mg, K, Ca, Cr, Mn, Fe, Co, Ni, Rb, Sr, Tc, Ru, Pd, In, Sn, Cs, Ba, Eu, Re, Os, Tl and Pb, though seldom with some of them. Smaller ones, of up to about 7 meV per atom, also turned up with some of the other elements, most often Mo and W."}, "notes": ["The dispersion term of r²SCAN+D4 can change abruptly with an atom's number of neighbours. As we scaled measured crystals' cells, this put steps of up to 36 meV per atom in the energies of some with Mn. We didn't check this crystal or its elements' references for such a step. One could make its cell and energy wrong."], "structure": {"cell": {"a": 4.854, "c": 3.29}, "sites": [["Mn", "2a", 0, 0, 0], ["F", "4f", 0.3037, 0.3037, 0]], "relaxed_in": "r²SCAN+D4", "starting_structure": "a measured one from the Crystallography Open Database", "before_relaxation": {"space_group": "P4_2/mnm", "cell": {"a": 4.874, "c": 3.311}, "sites": [["Mn", "2a", 0, 0, 0], ["F", "4f", 0.3053, 0.3053, 0]]}}, "values": {"volume_Å3_per_atom": 12.92, "density_g_per_cm3": 3.98, "formation_energy_eV_per_atom": -2.92, "band_gap_eV": 2.98, "least_direct_gap_eV": 3.04, "magnetic_order": "antiferromagnetic", "net_spin_moment_μB_per_formula_unit": 0.0, "largest_atomic_spin_moment_μB": 4.21}, "measured": ["Measured at an unlisted temperature: a = 4.874 Å and c = 3.311 Å (Baur and Khan, Acta Crystallographica B, 1971; COD 9007535). The relaxed volume is 1.4% smaller. In the measured cell, the relaxed fractional coordinates put every atom within 0.02 Å of its measured place."], "notes_on_the_results": {"notes": ["Relaxed MnF₂: space group P4_2/mnm, 6 atoms in the primitive cell, 12.92 Å³ per atom, 3.98 g/cm³", "Neighbours: Mn has 6 F (2 at 2.08 and 4 at 2.13 Å) [MnF₆ octahedron, angles 79 to 101°]. F has 3 Mn (1 at 2.08 and 2 at 2.13 Å). The shortest Mn–Mn distance is 3.29 Å.", "Formation energy: −2.920 eV per atom, from antiferromagnetic δ-Mn (space group Im-3m, not its usual form) and F₂ molecules.", "Magnetism: antiferromagnetic, with no net moment. Spins are parallel out to 3.29 Å, and opposed in all of the Mn–Mn pairs at 3.81 Å and in none at 4.85 Å. The spins form alternating (100) layers, 2.4 Å apart. The moments within atomic spheres, whose radii are about 0.4 of each atom's shortest bond and so grow with it, are Mn ±4.21 μB.", "This is the lowest state found from nine collinear starts. On the structure relaxed from parallel spins, rougher runs with fewer k-points give the states these energies in meV per Mn, by the share of Mn–Mn pairs that are opposed: this order (none at 3.31 Å, all at 3.81 Å and none at 4.86 Å), −32; half at 3.31 Å, 3/4 at 3.81 Å and none at 4.86 Å, −25; none at 3.31 Å, half at 3.81 Å and all at 4.86 Å, −16.9; none at 3.31 Å, half at 3.81 Å and half at 4.86 Å, −16.8; all at 3.31 Å, half at 3.81 Å and none at 4.86 Å, −16.3; parallel, 0. With each relaxed and with the full k-points, this state lies 33 meV per Mn below parallel spins. The list leaves out further states, from −16.3 up.", "Band gap (r²SCAN+D4): 2.98 eV, indirect, from a point near k = (0.3, 0.3, 0.48) to Γ. The least direct gap is 3.04 eV, at Γ. Here k is in the reciprocal axes of the conventional cell."]}, "run_times": {"this_calculation": ["r²SCAN+D4 single point, 13 runs (spin-polarised): from 3 s (6 atoms, 72 k-points, light settings) to 22 s (6 atoms, 504 k-points) on 4 vCPUs (Intel Xeon), summing to 2.2 min.", "r²SCAN+D4 relaxation (6 atoms, 175 k-points, spin-polarised, 6 steps): 21 s on 4 vCPUs (Intel Xeon).", "r²SCAN+D4 relaxation (6 atoms, 504 k-points, spin-polarised, 5 steps): 16 s on 16 vCPUs (Intel Xeon).", "r²SCAN+D4 single point with band energies, 3 runs (6 atoms, 504 k-points, spin-polarised): from 15 s (bands at 37 k-points) to 21 s (bands at 141 k-points) on 4 vCPUs (Intel Xeon), summing to 51 s.", "Together these used 18 vCPU-minutes."]}}